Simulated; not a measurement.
{"formula": "LaIrSiN", "space_group": "P4/nmm", "property": "Bader charges", "method": {"name": "r²SCAN, with Bader's analysis of the density", "program": "our DFT code", "known_error": "In our tests on over 100 crystals, our DFT code's and VASP's mean charges of an element differed by 0.01 e in the median, and by about 0.3 e at most, in perchlorates, where our DFT code's match a calculation with all the electrons."}, "notes": ["A Bader charge is not an oxidation state: in a salt it's usually smaller, and in an alloy it also counts how the atoms share the space.", "Our own script averages the atoms' charges, and gives any maximum of the density on a bond between two like atoms of a non-metal or metalloid to those atoms.", "Electrons between the atoms, as in an electride, count as an atom's unless the density has a maximum there.", "The values leave out spin–orbit coupling."], "values": {"mean_charges_e": {"La": 1.81, "Ir": -1.68, "Si": 1.93, "N": -2.06}, "mean_basin_volumes_Å3": {"La": 20.3, "Ir": 21.9, "Si": 7.0, "N": 17.1}}, "structure": {"origin_choice": 2, "cell": {"a": 4.019, "c": 8.21}, "sites": [["La", "2c", 0.25, 0.25, 0.3385], ["Ir", "2a", 0.75, 0.25, 0], ["Si", "2c", 0.25, 0.25, 0.8469], ["N", "2c", 0.25, 0.25, 0.634]], "relaxed_in": "r²SCAN", "starting_structure": "a calculated one from the Alexandria database"}, "ground_state": {"method": "r²SCAN", "program": "our DFT code", "energy_above_hull_meV_per_atom": 0, "magnetic_order": "none"}, "run_times": {"this_property": ["Our DFT code, r²SCAN single point with Bader charges (8 atoms, 648 k-points): 43 s on 4 vCPUs (AMD EPYC)."]}}